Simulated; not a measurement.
{"material": "amorphous Ti₀.₉Al₀.₁O₁.₆₇N₀.₁₉ on GaN", "family": "amorphous insulators on GaN and silicon carbide", "design": {"channel": "GaN", "host": "Ti", "guest": "Al", "share": 0.1, "nitrogen": 0.1}, "what": "one cell of amorphous Ti₀.₉Al₀.₁O₁.₆₇N₀.₁₉", "formula": "Al4Ti34N8O62", "method": "Quenched from the melt with the learned potential PET-MAD, which also gave the vibrations, and relaxed with its cell in r²SCAN (our DFT code). The gap with vibrations is from one snapshot, so its difference from the gap at rest is noisy. A gap is at Γ. It passes over one filled level for every 20 anions, and up to as many empty ones that are spread over fewer than ten atoms. The optical permittivity is from r²SCAN in VASP.", "check_against_measurements": {"summary": "Barriers for holes were compared with 18 photoemission values from three groups, mostly of simple oxides on GaN. A change of insulator within one group's values was 0.63 eV off, against 1.03 eV for predicting no change, but among the metal oxides alone it was hardly better than predicting no change. Barriers for electrons failed the same check (1.6 eV off, no better than no change), and oxynitrides, the interface's own dipole and the other properties are unchecked.", "properties": {"barrier for holes": {"bar": "missed, with an error in a change of 0.63 eV, where 0.5 was allowed and predicting no change gives 1.03", "least_change_taken_as_resolved": "0.65 eV"}}, "failed": {"barrier for electrons": "an error in a change of 1.63 eV, against a bar of 0.50 and 1.60 for predicting no change"}}, "known_limit": "Against 12 measured cases on GaN and SiC, ten of this method's conduction edges were within about 0.8 eV, as often high as low. MgO's was about 3 eV too low, and that of an oxide of Al and Ti 1.5 eV too high. So a change in the barrier for electrons between insulators was no better than predicting none.", "caveats": ["By our own rule, a cell is partly crystallised if its cations' strongest Bragg peak is over half a perfect crystal's. Glassy ones have 0.15 to 0.4 of it, and some lie between.", "The hybrid's gaps of these glasses can miss those of real films by about 2 eV either way. Silica's is 9.9 eV against a measured 8.9 (Afanas'ev and Stesmans, 2000), and MgO's barriers on GaN are 2.3 eV for holes and 0.1 for electrons, against a measured 1.2 and 2.8 (Supardan and colleagues, 2019)."], "quench_ps": 14.7, "partly_crystallised": false, "gap_ev": {"r2scan": 2.892, "hse06": 3.918, "dielectric_dependent_pbe0": 4.226, "dielectric_dependent_pbe0_with_vibrations": 4.045}, "cations": {"Al": {"anions_around": 4.25, "median_bond_angstrom": 1.83}, "Ti": {"anions_around": 5.471, "median_bond_angstrom": 1.939}}, "largest_force_left_ev_angstrom": 0.018, "structure_from_learned_potential": {"lattice_angstrom": [[11.103, 0.0, 0.0], [0.0, 11.103, 0.0], [0.0, 0.0, 11.103]], "sites_fractional": [["Ti", 0.8605, 0.1378, 0.307], ["O", 0.7708, 0.0474, 0.6175], ["O", 0.3462, 0.0475, 0.1963], ["Ti", 0.1283, 0.7698, 0.2569], ["O", 0.8736, 0.3097, 0.3512], ["O", 0.8411, 0.0206, 0.1777], ["O", 0.3304, 0.7034, 0.8829], ["Ti", 0.3533, 0.1182, 0.03], ["O", 0.4051, 0.2322, 0.6824], ["O", 0.0883, 0.4553, 0.119], ["N", 0.8223, 0.4774, 0.1797], ["O", 0.219, 0.4198, 0.6555], ["O", 0.3703, 0.8647, 0.3656], ["O", 0.5399, 0.6372, 0.9904], ["Ti", 0.478, 0.0745, 0.6869], ["Al", 0.048, 0.7451, 0.8171], ["Ti", 0.9796, 0.946, 0.4626], ["O", 0.003, 0.2982, 0.5637], ["Ti", 0.8827, 0.6767, 0.5898], ["Ti", 0.6747, 0.0235, 0.4946], ["O", 0.9141, 0.704, 0.7445], ["Ti", 0.8238, 0.406, 0.894], ["Ti", 0.8906, 0.1416, 0.0537], ["Ti", 0.1167, 0.9271, 0.9914], ["O", 0.763, 0.3768, 0.5499], ["O", 0.9956, 0.5304, 0.592], ["O", 0.4727, 0.572, 0.2513], ["Ti", 0.6506, 0.3037, 0.4629], ["N", 0.5643, 0.1569, 0.5399], ["O", 0.2404, 0.0437, 0.9507], ["O", 0.2359, 0.6298, 0.1526], ["O", 0.4995, 0.033, 0.013], ["Ti", 0.6867, 0.7094, 0.936], ["Ti", 0.4807, 0.3823, 0.9716], ["O", 0.1863, 0.4031, 0.8775], ["Ti", 0.1008, 0.1747, 0.534], ["O", 0.4499, 0.717, 0.6932], ["N", 0.1426, 0.8828, 0.8144], ["O", 0.9828, 0.2036, 0.1885], ["Ti", 0.955, 0.3719, 0.2057], ["Al", 0.4385, 0.9213, 0.2406], ["O", 0.9521, 0.4465, 0.8034], ["Al", 0.3841, 0.9044, 0.5106], ["Ti", 0.635, 0.9782, 0.9429], ["Ti", 0.1938, 0.5071, 0.0056], ["Ti", 0.686, 0.3666, 0.1489], ["O", 0.8995, 0.3091, 0.9995], ["Ti", 0.0891, 0.5014, 0.7307], ["N", 0.6566, 0.852, 0.8291], ["O", 0.4889, 0.3756, 0.4784], ["Ti", 0.4636, 0.6136, 0.8295], ["Ti", 0.2897, 0.1906, 0.2679], ["Ti", 0.4085, 0.2179, 0.5012], ["O", 0.4336, 0.8027, 0.1367], ["Ti", 0.0925, 0.0475, 0.7545], ["O", 0.7331, 0.745, 0.5811], ["O", 0.0892, 0.6122, 0.9176], ["O", 0.5448, 0.9183, 0.5747], ["O", 0.0336, 0.4493, 0.3388], ["O", 0.8165, 0.9537, 0.3951], ["O", 0.7163, 0.1582, 0.3905], ["O", 0.0139, 0.0524, 0.0008], ["O", 0.7684, 0.0833, 0.9429], ["O", 0.0815, 0.8992, 0.3491], ["N", 0.9832, 0.6916, 0.2047], ["O", 0.1746, 0.8615, 0.1239], ["O", 0.7351, 0.7375, 0.2664], ["O", 0.6336, 0.6312, 0.7868], ["O", 0.2691, 0.8211, 0.585], ["O", 0.8479, 0.5773, 0.4376], ["Ti", 0.4126, 0.649, 0.1203], ["O", 0.3875, 0.9523, 0.7623], ["O", 0.6923, 0.8572, 0.0574], ["Ti", 0.7801, 0.1319, 0.7715], ["O", 0.5076, 0.3553, 0.14], ["O", 0.2662, 0.2417, 0.1206], ["O", 0.753, 0.2248, 0.1606], ["O", 0.3997, 0.2496, 0.9231], ["O", 0.9834, 0.8043, 0.9643], ["O", 0.2949, 0.4119, 0.3072], ["O", 0.3598, 0.0576, 0.5434], ["O", 0.9403, 0.0989, 0.7813], ["O", 0.5922, 0.9552, 0.2823], ["O", 0.6538, 0.3929, 0.9752], ["O", 0.6054, 0.0837, 0.789], ["O", 0.6398, 0.3893, 0.3163], ["Ti", 0.9141, 0.4119, 0.4831], ["Ti", 0.2994, 0.8153, 0.7583], ["O", 0.2269, 0.2085, 0.4293], ["N", 0.0697, 0.0147, 0.5952], ["O", 0.3603, 0.4938, 0.0263], ["N", 0.1773, 0.6566, 0.3883], ["Ti", 0.4652, 0.4146, 0.3026], ["O", 0.1493, 0.6644, 0.6992], ["Ti", 0.9595, 0.6558, 0.0336], ["Ti", 0.177, 0.5246, 0.2875], ["Ti", 0.8447, 0.6178, 0.2782], ["Al", 0.1535, 0.7184, 0.5406], ["N", 0.8169, 0.6042, 0.9669], ["O", 0.4375, 0.2231, 0.3262], ["O", 0.9988, 0.7809, 0.5313], ["O", 0.9914, 0.1131, 0.4101], ["Ti", 0.6122, 0.7785, 0.6872], ["O", 0.1748, 0.1907, 0.7157], ["O", 0.768, 0.2902, 0.7852], ["Ti", 0.7287, 0.8946, 0.223], ["Ti", 0.2839, 0.3185, 0.7621], ["O", 0.4366, 0.4535, 0.8128]]}, "structure_after_r2scan": {"lattice_angstrom": [[10.752, 0.059, -0.41], [0.059, 11.213, -0.048], [-0.41, -0.048, 11.263]], "sites_fractional": [["Ti", 0.8639, 0.1435, 0.3116], ["O", 0.7639, 0.0231, 0.6153], ["O", 0.3392, 0.0788, 0.1806], ["Ti", 0.1752, 0.7921, 0.2772], ["O", 0.8775, 0.3083, 0.3519], ["O", 0.8264, 0.026, 0.1887], ["O", 0.3448, 0.7273, 0.8929], ["Ti", 0.3456, 0.1289, 0.0173], ["O", 0.4084, 0.2438, 0.6671], ["O", 0.0681, 0.465, 0.1094], ["N", 0.8211, 0.4765, 0.1818], ["O", 0.2126, 0.4292, 0.6669], ["O", 0.3309, 0.8829, 0.3488], ["O", 0.5398, 0.6225, 0.003], ["Ti", 0.4681, 0.0762, 0.6725], ["Al", 0.0674, 0.7325, 0.823], ["Ti", 0.9745, 0.9373, 0.4672], ["O", 0.0287, 0.2914, 0.5491], ["Ti", 0.883, 0.6699, 0.5908], ["Ti", 0.6571, 0.0197, 0.4829], ["O", 0.9224, 0.7044, 0.744], ["Ti", 0.8107, 0.3603, 0.8753], ["Ti", 0.8919, 0.1311, 0.0624], ["Ti", 0.1278, 0.9221, 0.9993], ["O", 0.776, 0.3789, 0.5447], ["O", 0.9881, 0.5244, 0.6069], ["O", 0.4788, 0.5803, 0.2511], ["Ti", 0.6573, 0.3051, 0.4581], ["N", 0.5559, 0.1587, 0.5244], ["O", 0.2191, 0.0608, 0.9358], ["O", 0.244, 0.6537, 0.173], ["O", 0.4835, 0.0378, 0.9992], ["Ti", 0.6881, 0.7187, 0.9672], ["Ti", 0.4807, 0.394, 0.9683], ["O", 0.1595, 0.3661, 0.8652], ["Ti", 0.1274, 0.1589, 0.534], ["O", 0.4541, 0.7171, 0.702], ["N", 0.1481, 0.8799, 0.8155], ["O", 0.9959, 0.2028, 0.1946], ["Ti", 0.9542, 0.367, 0.2147], ["Al", 0.4132, 0.9377, 0.2297], ["O", 0.9208, 0.4465, 0.8065], ["Al", 0.3574, 0.9221, 0.4987], ["Ti", 0.6273, 0.9776, 0.9388], ["Ti", 0.1951, 0.4128, 0.0194], ["Ti", 0.6877, 0.373, 0.149], ["O", 0.9082, 0.2776, 0.98], ["Ti", 0.078, 0.4946, 0.7594], ["N", 0.6637, 0.8483, 0.8389], ["O", 0.4894, 0.3878, 0.471], ["Ti", 0.4589, 0.6211, 0.8396], ["Ti", 0.2798, 0.2338, 0.2558], ["Ti", 0.4072, 0.2362, 0.491], ["O", 0.4396, 0.8086, 0.1432], ["Ti", 0.1081, 0.0427, 0.7583], ["O", 0.7216, 0.7238, 0.5832], ["O", 0.097, 0.586, 0.9011], ["O", 0.5197, 0.936, 0.5577], ["O", 0.0445, 0.4456, 0.3422], ["O", 0.8044, 0.9456, 0.3989], ["O", 0.7202, 0.1578, 0.3965], ["O", 0.0061, 0.0226, 0.033], ["O", 0.7664, 0.0727, 0.943], ["O", 0.0719, 0.8891, 0.3531], ["N", 0.0168, 0.6741, 0.221], ["O", 0.2035, 0.883, 0.1392], ["O", 0.7456, 0.7478, 0.2617], ["O", 0.6416, 0.6252, 0.8131], ["O", 0.2674, 0.8283, 0.5811], ["O", 0.862, 0.5789, 0.4253], ["Ti", 0.4061, 0.6576, 0.1192], ["O", 0.3741, 0.969, 0.7513], ["O", 0.6749, 0.8687, 0.0658], ["Ti", 0.7834, 0.0957, 0.7657], ["O", 0.5042, 0.37, 0.1318], ["O", 0.2411, 0.2672, 0.0886], ["O", 0.7656, 0.235, 0.1562], ["O", 0.396, 0.2603, 0.9174], ["O", 0.0342, 0.7827, 0.9751], ["O", 0.2887, 0.4154, 0.2698], ["O", 0.323, 0.0744, 0.5316], ["O", 0.9514, 0.0745, 0.7956], ["O", 0.5724, 0.9606, 0.2973], ["O", 0.6582, 0.3862, 0.9679], ["O", 0.5984, 0.0727, 0.7809], ["O", 0.6416, 0.3858, 0.314], ["Ti", 0.9325, 0.4118, 0.4846], ["Ti", 0.2993, 0.8232, 0.7556], ["O", 0.224, 0.2275, 0.405], ["N", 0.0724, 0.0103, 0.5972], ["O", 0.3381, 0.4965, 0.0225], ["N", 0.197, 0.6591, 0.4032], ["Ti", 0.466, 0.4285, 0.299], ["O", 0.1644, 0.6669, 0.7035], ["Ti", 0.9997, 0.6384, 0.0508], ["Ti", 0.1636, 0.5509, 0.2865], ["Ti", 0.8581, 0.6243, 0.2705], ["Al", 0.1567, 0.714, 0.5506], ["N", 0.8331, 0.6486, 0.0177], ["O", 0.4361, 0.2397, 0.3158], ["O", 0.997, 0.7753, 0.5324], ["O", 0.997, 0.101, 0.41], ["Ti", 0.6248, 0.7504, 0.7076], ["O", 0.1854, 0.1848, 0.7057], ["O", 0.7635, 0.2535, 0.7594], ["Ti", 0.7163, 0.9026, 0.2346], ["Ti", 0.2884, 0.3212, 0.7554], ["O", 0.4242, 0.4623, 0.8163]]}, "run_times": ["r²SCAN and HSE06 on the channel's crystal in our DFT code (4 atoms): 11 s on 16 vCPUs (Intel Xeon).", "melt, quench and vibrations of the glass with PET-MAD, 6 runs (108 atoms): 2,006 to 2,192 s each on 4 vCPUs (AMD EPYC).", "r²SCAN relaxation of the glass in our DFT code, 6 runs (108 atoms): 226 to 893 s each on 16 vCPUs (AMD EPYC, Intel Xeon).", "levels of the glass in our DFT code, once with HSE06 and twice with dielectric-dependent PBE0, 6 runs (108 atoms): 317 to 508 s each on 16 vCPUs (AMD EPYC).", "melt and quench of the insulator on the channel with PET-MAD, 10 runs (291 atoms): 757 to 1,896 s each on 16 vCPUs (AMD EPYC, Intel Xeon).", "r²SCAN relaxation of the stack in our DFT code, 10 runs (381 atoms): 476 to 1,617 s each on 16 vCPUs (Intel Xeon)."]}